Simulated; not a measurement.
{"formula": "VPt7", "space_group": "I4/mmm", "property": "magnetic moments under pressure", "method": {"name": "r²SCAN, from cells of slightly less and more volume with the shape and atoms relaxed, at 0 K", "program": "dft", "known_error": "In our tests of r²SCAN on three strongly magnetic metals, the net moment's fall with pressure was within 12% of the measured one in two of them, but three times too small in YFe₂, and in 29 crystals whose d ln m/d ln V was 1 or more, another meta-GGA found no magnetic order in half, and typically differed by a factor of two in the rest."}, "notes": ["The values leave out spin–orbit coupling.", "The remaining notes are on the crystal's structure and ground state.", "r²SCAN can give a metal moments that are too large, or that the real one lacks, and can choose the wrong order."], "structure": {"cell": {"a": 3.908, "c": 15.733}, "sites": [["V", "2a", 0, 0, 0], ["Pt", "2b", 0, 0, 0.5], ["Pt", "4e", 0, 0, 0.2539], ["Pt", "8g", 0, 0.5, 0.1199]], "relaxed_in": "r²SCAN", "starting_structure": "a calculated one from the Alexandria database"}, "values": {"log_moment_slope_with_log_volume": 2.3, "hydrostatic_bulk_modulus_GPa": 259}, "ground_state": {"method": "r²SCAN", "program": "dft", "energy_above_hull_meV_per_atom": 21, "magnetic_order": "ferromagnetic"}, "notes_on_the_results": {"notes": ["With 2% less and more volume (steps of 0.02 in ln V), and the shape and atoms relaxed, in the same magnetic order, the pressure changes by +5.46 and −4.89 GPa, which is a bulk modulus of 259 GPa. Each 1% of volume changes a by 0.31% and c by 0.37%.", "The integral of the spin density's size, which is 0.25 μB per atom, changes by −4.58% when squeezed and by +4.62% when stretched, so d ln m/d ln V is 2.30. The net moment changes by −0.021 and +0.015 μB per formula unit."]}, "run_times": {"this_property": ["r²SCAN relaxation in a fixed cell, 5 runs (8 atoms, 800 k-points, spin-polarised): from 14 s (1 step) to 28 s (3 steps) on 16 vCPUs (AMD EPYC), summing to 99 s."]}}